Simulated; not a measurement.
{"formula": "CuCoF5", "space_group": "C2/c", "property": "magnetic ordering temperature, exchange couplings and magnons", "method": {"name": "r²SCAN+U (U = 3 eV on Cu and 2.3 eV on Co) fit to collinear orders' energies, with a classical Monte Carlo", "program": "The DFT code and UppASD 6.0.2", "known_error": "On oxides and fluorides with a U it was mostly too low, and came within a quarter of the measured ordering temperature for 7 of 9 in our first test but only 1 of 11 in a second, where it gave 0.1 to 2 times the measured one, and it was far too high for a ferromagnetic iodide."}, "notes": ["The couplings are from the energies of collinear orders, with the relaxed crystal held. 23 runs were made, in cells of up to 28 atoms. The k-meshes have 30 to 63 points.", "The Curie–Weiss temperature is much rougher than an ordering temperature, and can have the wrong sign where couplings compete.", "With a U the couplings and magnons may still be too strong. Classical spins order too low, which can hide that in the temperature.", "The remaining notes are on the crystal's structure and ground state.", "In our tests on five chlorides and bromides, the gap in r²SCAN with a U was up to 1.5 eV too narrow. We have tested no fluoride, whose gap may be several eV too narrow.", "r²SCAN+U can choose the wrong magnetic order, or give one to a crystal that really has none.", "Where Cu is beyond divalent, the gap and the moments can be false: r²SCAN with a U gave both to LaCuO₃, whose films are paramagnetic metals (Wang et al., arXiv:2504.07369, 2025)."], "structure": {"cell": {"a": 6.932, "b": 7.353, "c": 7.446, "beta": 113.34}, "sites": [["Cu", "4a", 0, 0, 0], ["Co", "4b", 0, 0.5, 0], ["F", "4e", 0, 0.4455, 0.25], ["F", "8f", 0.0261, 0.2525, 0.9658], ["F", "8f", 0.1962, 0.0324, 0.3829]], "relaxed_in": "r²SCAN+U (U = 3 eV on Cu and 2.3 eV on Co)", "starting_structure": "a guess, made by putting other elements into another crystal's structure, and relaxing or resizing it with learned potentials"}, "values": {"neel_temperature_K": null}, "ground_state": {"method": "r²SCAN+U", "program": "dft", "energy_above_hull_meV_per_atom": 22, "magnetic_order": "antiferromagnetic"}, "notes_on_the_results": {"notes": ["Without a U, this fit gave KCuF₃ five times its measured temperature, so with spins on Cu none of the figures below is given as a value.", "They are fitted to E = −Σ J e·e over pairs of unit vectors, so a positive J favours parallel spins. There are 16 couplings, out to 6.4 Å, which take in those of longer bonds. Of the couplings, 3 are too small to tell from none, and taken as none. The fit misses the energies by 0.10 meV per spin, where those energies span 98 meV per spin. The spins are Cu 1.0 and Co 4.0 μB, by the orders' net moments.", "The chief couplings in meV, each with the first atom's number of such neighbours and how their spins lie: Cu–Co −4.9 (2 at 3.47 Å, opposed), −26.7 (2 at 3.68 Å, opposed), +0.6 (2 at 3.96 Å, parallel), −0.8 (2 at 5.23 Å, parallel), +0.38 (2 at 5.23 Å, parallel), −0.6 (2 at 6.01 Å, parallel); Cu–Cu +0.7 (2 at 3.72 Å, opposed), −0.24 (2 at 5.05 Å, parallel), −0.7 (2 at 6.44 Å, opposed); Co–Co −34.0 (2 at 3.72 Å, opposed), −0.6 (2 at 5.05 Å, parallel), −0.08 (4 at 5.40 Å, opposed), −0.47 (2 at 6.44 Å, opposed).", "All of one atom's couplings add up to: Cu +62.0, Co +131 meV. In such a sum each counts as positive where it favours this order. In the model, parallel spins lie 98 meV per spin above this order, with the structure held.", "In the model this order is stable against every small turn, so no spiral, canting or other order lies lower.", "In a classical Monte Carlo (UppASD) it orders at 244 K, against 407 K in mean field. The Curie–Weiss temperature is −373 K for these classical spins.", "Magnons, by UppASD's linear spin-wave theory without anisotropy: their band is 125 meV wide, and long waves travel at 28 km/s in the fastest direction and 13 in the slowest.", "With the same couplings, quantum spins that all had one S would have mean-field and Curie–Weiss temperatures (S + 1)/S times as large as these classical ones. But the model's moments differ in size, and if the real spins do too, no such factor holds."]}, "run_times": {"this_property": ["r²SCAN+U single point, 21 runs (spin-polarised): from 8 s (14 atoms, 63 k-points) to 28 s (28 atoms, 30 k-points) on 16 vCPUs (AMD EPYC), summing to 6.4 min.", "r²SCAN+U single point, 2 runs (14 atoms, 63 k-points, spin-polarised): 24 to 29 s each on 4 vCPUs (AMD EPYC).", "UppASD, classical Heisenberg Monte Carlo temperature scan with the model's ground state and spin waves (4 spins and 40 couplings per cell, supercells of some thousands of spins): 22 s on 16 vCPUs (AMD EPYC).", "Together these used 1.9 vCPU-hours."]}}